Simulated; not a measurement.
{"formula": "Ba2Gd2Si4O13", "space_group": "C2/c", "property": "Mössbauer parameters", "of": {"nucleus": "155Gd"}, "method": {"name": "r²SCAN", "program": "dft", "known_error": "In our tests its isomer shifts missed 17 measured ones by 0.02 mm/s on average, of a range of 0.7."}, "notes": ["The parameters are for atoms at rest. Velocities are for the γ ray of 86.5 keV. The coupling is eQVzz, for the ground level's tabulated quadrupole moment Q of +1270 mb (Stone, IAEA, INDC(NDS)-0833, 2021).", "The isomer shift is against a source in SmPd₃, from the density at the nucleus by a straight line that is fitted to the measured shifts of 17 sites. Thirteen of those sites are in closely related silicides, and none is in an oxide. In our tests on three metals, Vzz was 0.4 to 1.6 times the measured one.", "Spin–orbit coupling is left out, which can move the gradients at and beside Gd. In our tests it moved some heavy elements' by next to nothing, and Bi's in Bi₂Se₃ by over half.", "The gradients are those of the magnetic state, whose order, uneven filling of the orbitals or slight distortion can give a site a gradient or an asymmetry that the structure's symmetry forbids.", "The remaining notes are on the crystal's structure and ground state.", "The gap in r²SCAN is typically 20 to 30% too narrow, by our tests.", "r²SCAN can choose the wrong magnetic order, or give one to a crystal that really has none."], "caution": "The crystal's structure or ground state is in some doubt; see the notes after the results.", "structure": {"cell": {"a": 12.919, "b": 5.228, "c": 17.552, "beta": 104.08}, "sites": [["Ba", "8f", 0.1627, 0.0036, 0.3331], ["Gd", "8f", 0.1144, 0.0108, 0.5845], ["Si", "8f", 0.0623, 0.4541, 0.1836], ["Si", "8f", 0.1186, 0.4667, 0.9566], ["O", "4e", 0, 0.3549, 0.25], ["O", "8f", 0.0188, 0.3566, 0.4004], ["O", "8f", 0.071, 0.178, 0.9622], ["O", "8f", 0.0813, 0.2445, 0.6892], ["O", "8f", 0.1572, 0.4006, 0.5411], ["O", "8f", 0.1647, 0.2727, 0.1932], ["O", "8f", 0.2063, 0.4579, 0.9043]], "relaxed_in": "r²SCAN", "starting_structure": "a measured one from the Crystallography Open Database"}, "values": {"sites": {"Gd": {"isomer_shift_mm_per_s": 0.53, "quadrupole_coupling_mm_per_s": 4.0, "Vzz_1e21_V_per_m2": 9.08, "asymmetry": 0.8, "Vzz_axis": "at 47° to its shortest bond (to O)"}}}, "ground_state": {"method": "r²SCAN", "program": "dft", "energy_above_hull_meV_per_atom": 0, "magnetic_order": "antiferromagnetic", "kind_of_order_is_decided_in_this_method": false}, "notes_on_the_results": {"notes": ["No hyperfine field is given, since in our tests at Eu and Gd its contact part was 3 to 8 times the whole measured field.", "The remaining notes are on the crystal's structure and ground state.", "The magnetic order is undecided, since the lowest states are too close to rank with confidence."]}, "run_times": {"this_property": ["r²SCAN single point with electric field gradients (42 atoms, 80 k-points, spin-polarised): 2.3 min on 16 vCPUs (AMD EPYC)."]}}